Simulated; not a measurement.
{"formula": "HgSH", "space_group": "P2_1/c", "property": "effective masses", "method": {"name": "r²SCAN+rVV10 without spin–orbit coupling or phonons, as the bare bands' conductivity masses, averaged over each edge's carriers at 300 K", "program": "The DFT code and BoltzTraP2 26.3.1", "known_error": "We have no test on crystals of molecules, whose masses depend strongly on the functional, and whose real carriers often hop as small polarons."}, "notes": ["A carrier's mass is the harmonic mean over directions.", "The distance to the next band is the least at one k-point, among the states within 0.1 eV of the edge.", "Coordinates of k are in the reciprocal axes of the conventional cell."], "caution": "The crystal's structure or ground state is in some doubt; see the notes after the results.", "structure": {"cell": {"a": 6.305, "b": 6.478, "c": 6.401, "beta": 115.35}, "sites": [["Hg", "4e", 0.1491, 0.047, 0.4169], ["H", "4e", 0.2702, -0.0944, 0.049], ["S", "4e", 0.3656, 0.0753, 0.1766]], "relaxed_in": "r²SCAN+rVV10", "starting_structure": "a calculated one from the Alexandria database"}, "values": {"electron_mass_mₑ": 0.51, "electron_masses_by_direction_mₑ": {"at 3° from [10−1]": 0.21, "along b": 0.98, "at 4° from [101]": 6.2}, "electron_density_of_states_mass_mₑ": 2.3, "effective_density_of_conduction_states_at_300_K_per_cm3": 8.9e+19, "conduction_bottom_at": "zone-boundary point k = (0, 0.5, 0.5)", "distance_to_the_next_conduction_band_eV": 0.0, "hole_mass_mₑ": 0.43, "hole_masses_by_direction_mₑ": {"at 5° from a": 0.19, "at 5° from the normal to the ab plane": 0.87, "along b": 1.7}, "hole_density_of_states_mass_mₑ": 0.62, "effective_density_of_valence_states_at_300_K_per_cm3": 1.2e+19, "valence_top_at": "zone-boundary point k = (0.5, 0, 0)", "distance_to_the_next_valence_band_eV": 0.85}, "ground_state": {"method": "r²SCAN+rVV10", "program": "dft", "energy_above_hull_meV_per_atom": 40, "magnetic_order": "none"}, "notes_on_the_results": {"notes": ["Two bands meet at the conduction bottom, to within 5 meV.", "The remaining notes are on the crystal's structure and ground state.", "The crystal's relaxation moved far from the starting structure.", "In our tests on crystals of molecules, so narrow a gap in r²SCAN+rVV10 was typically 25 to 40% narrower than HSE06's, which may itself be too narrow."]}, "run_times": {"this_property": ["r²SCAN+rVV10 single point with band energies, 6 runs (12 atoms, 40 k-points): from 4 s (bands at 45 k-points) to 16 s (bands at 262 k-points) on 16 vCPUs (Intel Xeon), summing to 69 s.", "BoltzTraP2, band interpolation and Boltzmann transport (12 atoms, 4 bands, 636 irreducible k-points): 35 s on 4 vCPUs (AMD EPYC).", "Together these used 21 vCPU-minutes."]}}